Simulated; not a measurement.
{"formula": "VZn8", "space_group": "I4/mmm", "property": "magnetic ground state among collinear orders", "method": {"name": "r²SCAN", "program": "dft", "known_error": "On metals of V to Ni other than oxides and halides in our tests, it told rightly whether a magnet has a net moment or is an antiferromagnet in 82 of 96, made strong magnets' net moments 14% too large on average, and gave moments to 13 of 22 that have no magnetic order. Its competing phases and elements may have used any of our builds. Put on one zero, their energies agreed within 0.13 meV per atom in nine of ten, but about one magnetic run in fifty ended in another state."}, "notes": ["The moments are spins alone, and a site's is that within a sphere whose radius is about 0.4 of its atom's shortest bond.", "Plain r²SCAN's moments in the antiferromagnetic metals that we tested were about right where the measured ones are large, but 1 to 2 μB too high where those are about 2 μB or less. Plain r²SCAN also gives moments, small or large, to many metals that have no magnetic order."], "caution": "Some of these results are doubtful; see the notes after them.", "values": {"magnetic_order": "antiferromagnetic", "kind_of_order_is_decided_in_this_method": true, "net_moment_μB_per_formula_unit": 0.0, "site_moments_μB": {"V": [2.09, -2.09]}, "list_of_orders": [{"order": "spins opposed in all of the V–V pairs at 3.83 Å and half at 6.08 Å", "energy_meV_per_magnetic_atom": -28}, {"order": "the ground state's order (spins opposed in none of the V–V pairs at 3.83 Å and all at 6.08 Å)", "energy_meV_per_magnetic_atom": -20}, {"order": "parallel spins", "energy_meV_per_magnetic_atom": 0}, {"order": "spins opposed in none of the V–V pairs at 3.83 Å and half at 6.08 Å", "energy_meV_per_magnetic_atom": 66}]}, "structure": {"cell": {"a": 8.232, "c": 3.756}, "sites": [["V", "2a", 0, 0, 0], ["Zn", "8h", 0.33, 0.33, 0], ["Zn", "8i", 0.3361, 0, 0]], "relaxed_in": "r²SCAN", "starting_structure": "a calculated one from the Alexandria database"}, "ground_state": {"method": "r²SCAN", "program": "dft", "energy_above_hull_meV_per_atom": 52}, "notes_on_the_results": {"notes": ["By their coarse meshes of k-points, the list's energies can be several meV off.", "Spins are parallel out to 3.76 Å, and opposed in all of the V–V pairs at 6.12 Å and in none at 7.51 Å. The spins form alternating (100) layers, 4.1 Å apart.", "This is the lowest state found from five collinear starts. The list's distances and energies, per V, are from rougher runs with fewer k-points, on the structure relaxed from parallel spins. With the two compared states relaxed and with the full k-points, this state lies 32 meV per V below parallel spins. The order that is lowest in the list was relaxed too, and ended clearly higher. The list leaves out the state without moments, which lies at +234."]}}